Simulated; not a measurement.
{"formula": "BeRe2O8", "space_group": "P-3m1", "property": "spin–orbit splittings at the band edges", "method": {"name": "r²SCAN with spin–orbit coupling", "program": "dft", "known_error": "In our tests on 11 semiconductors with no atom heavier than tellurium, r²SCAN's split-off energies were typically 5% under the measured ones (in Carrier and Wei, arXiv:cond-mat/0403409), while its gaps are usually too narrow, and its spin splittings have had only one test against measurement (Sakano et al., arXiv:1205.3005)."}, "notes": ["The bands, and so the gap, were made self-consistent with spin–orbit coupling, with no atom moved.", "The crystal has an inversion, which with time reversal keeps every level twofold, so no band's spins are split.", "Coordinates of k are in the reciprocal axes of the conventional cell.", "The remaining notes are on the crystal's structure and ground state.", "The gap in r²SCAN+rVV10 is typically 20 to 30% too narrow, by our tests."], "values": {"r²SCAN_gap_without_the_coupling_eV": 4.13, "r²SCAN_gap_with_the_coupling_eV": 4.1, "valence_top_at": "Γ", "conduction_bottom_at": "near k = (0.28, 0, 0.36)", "valence_spin_splitting_meV": 0, "valence_spin_splitting_coefficient_α_eV_Å": 0, "conduction_spin_splitting_meV": 0, "conduction_spin_splitting_coefficient_α_eV_Å": 0}, "structure": {"cell": {"a": 5.363, "c": 5.99}, "sites": [["Be", "1a", 0, 0, 0], ["Re", "2d", "1/3", "2/3", 0.2736], ["O", "2d", "1/3", "2/3", 0.5601], ["O", "6i", 0.1583, 0.8417, 0.1767]], "relaxed_in": "r²SCAN+rVV10", "starting_structure": "a calculated one, made by putting other elements into a structure from the Materials Project or the Crystallography Open Database and relaxing it with the learned potential PET-OMat"}, "ground_state": {"method": "r²SCAN+rVV10", "program": "dft", "energy_above_hull_meV_per_atom": 35, "magnetic_order": "none"}, "notes_on_the_results": {"notes": ["Without the coupling, neither edge is a threefold level that lies clear of the other bands, so no split-off energy is given."]}, "run_times": {"this_property": ["r²SCAN single point, 2 runs (11 atoms): 4 s (72 k-points) and 7 s (336 k-points) on 4 vCPUs (AMD EPYC).", "r²SCAN single point with band energies, 2 runs (11 atoms, 72 k-points): 5 s (bands at 32 k-points) and 16 s (bands at 79 k-points) on 4 vCPUs.", "r²SCAN+SOC single point with band energies (11 atoms, 72 k-points, with a search for the band edges over many further k-points): 6 s on 16 vCPUs (Intel Xeon).", "Together these used 3.7 vCPU-minutes."]}}